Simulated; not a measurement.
{"series": "dissociative adsorption, as the crystal changes (reaction: H₂O(g) → OH* + H*; face: (001)-2×1; cover of the other sites: none; site: neighbouring atoms of two dimers in one row)", "what_changes": "the crystal", "about": "These values are gathered from the members' own records, and the series may have further members that aren't given here. A pair of members is compared in the methods that have both. The methods disagree on it if two put it in opposite orders, each by more than any stated margin, and it's otherwise too close to tell if one is within that margin. Signs are counted likewise. A percentage is null where the mean size is within the margin. Agreement between methods doesn't show that they're right.", "quantities": [{"quantity": "the barrier from the lowest earlier minimum on the surface to the saddle, in eV", "methods_and_checks": ["Plane-wave PAW DFT on slabs in the DFT code, with no zero-point terms. A learned potential proposed the structures, r²SCAN+rVV10 converged them, and any other method is a single point on those. This sort of step missed our check against measurements. Against 3 measured activation energies of hydrides' and HCl's sticking on Si(001) and Ge(001), with zero-point terms added and the lowest of our mechanisms for each, r²SCAN+rVV10 was off by 0.33 eV on average (98% of their mean size), and too low in each. On the same structures the error was 0.26 eV (77%) in HSE06-D3(BJ), 0.21 eV (62%) in rev-vdW-DF2, 0.19 eV (57%) in RPBE. An apparent activation energy of sticking is only a rough measure of the saddle's energy from the gas. RPBE has no dispersion term, so can put a state that dispersion binds, as it does a large adsorbed molecule, far too high. The methods' agreement is therefore also counted without it."], "members": [{"member": "Ge, at neighbouring atoms of two dimers in one row (bare Ge and bare Ge)", "r²SCAN+rVV10": 0.77, "HSE06-D3(BJ)": 0.96, "rev-vdW-DF2": 0.77, "RPBE": 0.86}, {"member": "Si, at neighbouring atoms of two dimers in one row (bare Si and bare Si)", "note": "Its own record lists a doubt.", "r²SCAN+rVV10": 0.3, "HSE06-D3(BJ)": 0.42, "rev-vdW-DF2": 0.27, "RPBE": 0.33}], "agreement": {"margin": 0.03, "all methods but RPBE": {"on_each_member's_sign": {"agree": 2, "disagree": 0}, "on_each_pair's_order": {"agree": 1, "disagree": 0}}, "all methods": {"on_each_member's_sign": {"agree": 2, "disagree": 0}, "on_each_pair's_order": {"agree": 1, "disagree": 0}}, "HSE06-D3(BJ) against r²SCAN+rVV10": {"on_each_member's_sign": {"agree": 2, "disagree": 0}, "on_each_pair's_order": {"agree": 1, "disagree": 0}, "mean_difference": 0.155, "mean_absolute_difference_as_percent_of_the_mean_size": 29.0, "mean_absolute_difference_in_changes_between_members_as_percent_of_their_mean_size": 14.9}, "rev-vdW-DF2 against r²SCAN+rVV10": {"on_each_member's_sign": {"agree": 2, "disagree": 0}, "on_each_pair's_order": {"agree": 1, "disagree": 0}, "mean_difference": -0.015, "mean_absolute_difference_as_percent_of_the_mean_size": 2.8, "mean_absolute_difference_in_changes_between_members_as_percent_of_their_mean_size": 6.4}, "RPBE against r²SCAN+rVV10": {"on_each_member's_sign": {"agree": 2, "disagree": 0}, "on_each_pair's_order": {"agree": 1, "disagree": 0}, "mean_difference": 0.06, "mean_absolute_difference_as_percent_of_the_mean_size": 11.2, "mean_absolute_difference_in_changes_between_members_as_percent_of_their_mean_size": 12.8}}}, {"quantity": "the largest rise on the whole way from the reactants to the products, any desorption included, in eV", "methods_and_checks": ["Plane-wave PAW DFT on slabs in the DFT code, with no zero-point terms. A learned potential proposed the structures, r²SCAN+rVV10 converged them, and any other method is a single point on those. This sort of step missed our check against measurements. Against 3 measured activation energies of hydrides' and HCl's sticking on Si(001) and Ge(001), with zero-point terms added and the lowest of our mechanisms for each, r²SCAN+rVV10 was off by 0.33 eV on average (98% of their mean size), and too low in each. On the same structures the error was 0.26 eV (77%) in HSE06-D3(BJ), 0.21 eV (62%) in rev-vdW-DF2, 0.19 eV (57%) in RPBE. An apparent activation energy of sticking is only a rough measure of the saddle's energy from the gas. RPBE has no dispersion term, so can put a state that dispersion binds, as it does a large adsorbed molecule, far too high. The methods' agreement is therefore also counted without it."], "members": [{"member": "Ge, at neighbouring atoms of two dimers in one row (bare Ge and bare Ge)", "r²SCAN+rVV10": 0.77, "HSE06-D3(BJ)": 0.96, "rev-vdW-DF2": 0.77, "RPBE": 0.86}, {"member": "Si, at neighbouring atoms of two dimers in one row (bare Si and bare Si)", "note": "Its own record lists a doubt.", "r²SCAN+rVV10": 0.3, "HSE06-D3(BJ)": 0.42, "rev-vdW-DF2": 0.27, "RPBE": 0.33}], "agreement": {"margin": 0.03, "all methods but RPBE": {"on_each_member's_sign": {"agree": 2, "disagree": 0}, "on_each_pair's_order": {"agree": 1, "disagree": 0}}, "all methods": {"on_each_member's_sign": {"agree": 2, "disagree": 0}, "on_each_pair's_order": {"agree": 1, "disagree": 0}}, "HSE06-D3(BJ) against r²SCAN+rVV10": {"on_each_member's_sign": {"agree": 2, "disagree": 0}, "on_each_pair's_order": {"agree": 1, "disagree": 0}, "mean_difference": 0.155, "mean_absolute_difference_as_percent_of_the_mean_size": 29.0, "mean_absolute_difference_in_changes_between_members_as_percent_of_their_mean_size": 14.9}, "rev-vdW-DF2 against r²SCAN+rVV10": {"on_each_member's_sign": {"agree": 2, "disagree": 0}, "on_each_pair's_order": {"agree": 1, "disagree": 0}, "mean_difference": -0.015, "mean_absolute_difference_as_percent_of_the_mean_size": 2.8, "mean_absolute_difference_in_changes_between_members_as_percent_of_their_mean_size": 6.4}, "RPBE against r²SCAN+rVV10": {"on_each_member's_sign": {"agree": 2, "disagree": 0}, "on_each_pair's_order": {"agree": 1, "disagree": 0}, "mean_difference": 0.06, "mean_absolute_difference_as_percent_of_the_mean_size": 11.2, "mean_absolute_difference_in_changes_between_members_as_percent_of_their_mean_size": 12.8}}}, {"quantity": "the saddle's energy from the gas, in eV", "methods_and_checks": ["Plane-wave PAW DFT on slabs in the DFT code, with no zero-point terms. A learned potential proposed the structures, r²SCAN+rVV10 converged them, and any other method is a single point on those. This sort of step missed our check against measurements. Against 3 measured activation energies of hydrides' and HCl's sticking on Si(001) and Ge(001), with zero-point terms added and the lowest of our mechanisms for each, r²SCAN+rVV10 was off by 0.33 eV on average (98% of their mean size), and too low in each. On the same structures the error was 0.26 eV (77%) in HSE06-D3(BJ), 0.21 eV (62%) in rev-vdW-DF2, 0.19 eV (57%) in RPBE. An apparent activation energy of sticking is only a rough measure of the saddle's energy from the gas. RPBE has no dispersion term, so can put a state that dispersion binds, as it does a large adsorbed molecule, far too high. The methods' agreement is therefore also counted without it."], "members": [{"member": "Ge, at neighbouring atoms of two dimers in one row (bare Ge and bare Ge)", "r²SCAN+rVV10": 0.13, "HSE06-D3(BJ)": 0.39, "rev-vdW-DF2": 0.29, "RPBE": 0.67}, {"member": "Si, at neighbouring atoms of two dimers in one row (bare Si and bare Si)", "note": "Its own record lists a doubt.", "r²SCAN+rVV10": -0.65, "HSE06-D3(BJ)": -0.47, "rev-vdW-DF2": -0.52, "RPBE": -0.11}], "agreement": {"margin": 0.03, "all methods but RPBE": {"on_each_member's_sign": {"agree": 2, "disagree": 0}, "on_each_pair's_order": {"agree": 1, "disagree": 0}}, "all methods": {"on_each_member's_sign": {"agree": 2, "disagree": 0}, "on_each_pair's_order": {"agree": 1, "disagree": 0}}, "HSE06-D3(BJ) against r²SCAN+rVV10": {"on_each_member's_sign": {"agree": 2, "disagree": 0}, "on_each_pair's_order": {"agree": 1, "disagree": 0}, "mean_difference": 0.22, "mean_absolute_difference_as_percent_of_the_mean_size": 56.4, "mean_absolute_difference_in_changes_between_members_as_percent_of_their_mean_size": 10.3}, "rev-vdW-DF2 against r²SCAN+rVV10": {"on_each_member's_sign": {"agree": 2, "disagree": 0}, "on_each_pair's_order": {"agree": 1, "disagree": 0}, "mean_difference": 0.145, "mean_absolute_difference_as_percent_of_the_mean_size": 37.2, "mean_absolute_difference_in_changes_between_members_as_percent_of_their_mean_size": 3.8}, "RPBE against r²SCAN+rVV10": {"on_each_member's_sign": {"agree": 2, "disagree": 0}, "on_each_pair's_order": {"agree": 1, "disagree": 0}, "mean_difference": 0.54, "mean_absolute_difference_as_percent_of_the_mean_size": 138.5, "mean_absolute_difference_in_changes_between_members_as_percent_of_their_mean_size": 0.0}}}, {"quantity": "the adsorption energy, in eV", "methods_and_checks": ["Plane-wave PAW DFT on slabs in the DFT code, with no zero-point terms. A learned potential proposed the structures, r²SCAN+rVV10 converged them, and any other method is a single point on those. This sort of step missed our check against measurements. Against 3 measured activation energies of hydrides' and HCl's sticking on Si(001) and Ge(001), with zero-point terms added and the lowest of our mechanisms for each, r²SCAN+rVV10 was off by 0.33 eV on average (98% of their mean size), and too low in each. On the same structures the error was 0.26 eV (77%) in HSE06-D3(BJ), 0.21 eV (62%) in rev-vdW-DF2, 0.19 eV (57%) in RPBE. An apparent activation energy of sticking is only a rough measure of the saddle's energy from the gas. RPBE has no dispersion term, so can put a state that dispersion binds, as it does a large adsorbed molecule, far too high. The methods' agreement is therefore also counted without it."], "members": [{"member": "Ge, at neighbouring atoms of two dimers in one row (bare Ge and bare Ge)", "r²SCAN+rVV10": -0.65, "HSE06-D3(BJ)": -0.57, "rev-vdW-DF2": -0.48, "RPBE": -0.19}, {"member": "Si, at neighbouring atoms of two dimers in one row (bare Si and bare Si)", "note": "Its own record lists a doubt.", "r²SCAN+rVV10": -0.94, "HSE06-D3(BJ)": -0.89, "rev-vdW-DF2": -0.79, "RPBE": -0.45}], "agreement": {"margin": 0.03, "all methods but RPBE": {"on_each_member's_sign": {"agree": 2, "disagree": 0}, "on_each_pair's_order": {"agree": 1, "disagree": 0}}, "all methods": {"on_each_member's_sign": {"agree": 2, "disagree": 0}, "on_each_pair's_order": {"agree": 1, "disagree": 0}}, "HSE06-D3(BJ) against r²SCAN+rVV10": {"on_each_member's_sign": {"agree": 2, "disagree": 0}, "on_each_pair's_order": {"agree": 1, "disagree": 0}, "mean_difference": 0.065, "mean_absolute_difference_as_percent_of_the_mean_size": 8.2, "mean_absolute_difference_in_changes_between_members_as_percent_of_their_mean_size": 10.3}, "rev-vdW-DF2 against r²SCAN+rVV10": {"on_each_member's_sign": {"agree": 2, "disagree": 0}, "on_each_pair's_order": {"agree": 1, "disagree": 0}, "mean_difference": 0.16, "mean_absolute_difference_as_percent_of_the_mean_size": 20.1, "mean_absolute_difference_in_changes_between_members_as_percent_of_their_mean_size": 6.9}, "RPBE against r²SCAN+rVV10": {"on_each_member's_sign": {"agree": 2, "disagree": 0}, "on_each_pair's_order": {"agree": 1, "disagree": 0}, "mean_difference": 0.475, "mean_absolute_difference_as_percent_of_the_mean_size": 59.7, "mean_absolute_difference_in_changes_between_members_as_percent_of_their_mean_size": 10.3}}}, {"quantity": "the reaction energy, in eV", "methods_and_checks": ["Plane-wave PAW DFT on slabs in the DFT code, with no zero-point terms. A learned potential proposed the structures, r²SCAN+rVV10 converged them, and any other method is a single point on those. This sort of step missed our check against measurements. Against 3 measured activation energies of hydrides' and HCl's sticking on Si(001) and Ge(001), with zero-point terms added and the lowest of our mechanisms for each, r²SCAN+rVV10 was off by 0.33 eV on average (98% of their mean size), and too low in each. On the same structures the error was 0.26 eV (77%) in HSE06-D3(BJ), 0.21 eV (62%) in rev-vdW-DF2, 0.19 eV (57%) in RPBE. An apparent activation energy of sticking is only a rough measure of the saddle's energy from the gas. RPBE has no dispersion term, so can put a state that dispersion binds, as it does a large adsorbed molecule, far too high. The methods' agreement is therefore also counted without it."], "members": [{"member": "Ge, at neighbouring atoms of two dimers in one row (bare Ge and bare Ge)", "r²SCAN+rVV10": -1.07, "HSE06-D3(BJ)": -0.88, "rev-vdW-DF2": -0.72, "RPBE": -0.43}, {"member": "Si, at neighbouring atoms of two dimers in one row (bare Si and bare Si)", "note": "Its own record lists a doubt.", "r²SCAN+rVV10": -2.62, "HSE06-D3(BJ)": -2.38, "rev-vdW-DF2": -2.14, "RPBE": -1.81}], "agreement": {"margin": 0.03, "all methods but RPBE": {"on_each_member's_sign": {"agree": 2, "disagree": 0}, "on_each_pair's_order": {"agree": 1, "disagree": 0}}, "all methods": {"on_each_member's_sign": {"agree": 2, "disagree": 0}, "on_each_pair's_order": {"agree": 1, "disagree": 0}}, "HSE06-D3(BJ) against r²SCAN+rVV10": {"on_each_member's_sign": {"agree": 2, "disagree": 0}, "on_each_pair's_order": {"agree": 1, "disagree": 0}, "mean_difference": 0.215, "mean_absolute_difference_as_percent_of_the_mean_size": 11.7, "mean_absolute_difference_in_changes_between_members_as_percent_of_their_mean_size": 3.2}, "rev-vdW-DF2 against r²SCAN+rVV10": {"on_each_member's_sign": {"agree": 2, "disagree": 0}, "on_each_pair's_order": {"agree": 1, "disagree": 0}, "mean_difference": 0.415, "mean_absolute_difference_as_percent_of_the_mean_size": 22.5, "mean_absolute_difference_in_changes_between_members_as_percent_of_their_mean_size": 8.4}, "RPBE against r²SCAN+rVV10": {"on_each_member's_sign": {"agree": 2, "disagree": 0}, "on_each_pair's_order": {"agree": 1, "disagree": 0}, "mean_difference": 0.725, "mean_absolute_difference_as_percent_of_the_mean_size": 39.3, "mean_absolute_difference_in_changes_between_members_as_percent_of_their_mean_size": 11.0}}}]}